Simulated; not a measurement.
{"film": "Ni", "face": "Ni(111)", "precursor": "Ni(CH2CHCH2)Cp", "co_reactants": ["(CH3)3CNH2"], "abbreviations": {"CpH": "cyclopentadiene, C5H6", "Cp": "cyclopentadienyl, C5H5"}, "about": "A calculated cycle of thermal atomic layer deposition (ALD), in growth on one face of the film itself, so it says nothing of nucleation on another material. Its values are calculated, and use a measurement only where they say so. The precursor and the process may never have been tried, and volatility wasn't calculated. * marks an adsorbed species, (g) a gas and (s) a solid. Formulas show which atoms are joined, and no multiple bonds.", "caveat": "In rev-vdW-DF2's tests of this slab with Cl, CO and an adatom, a finer k-mesh than the energies' moved an energy of adsorption by up to 0.01 eV (0.8%), a wider cell (where the site was the same) by 0.007 eV (0.4%), and more held layers by 0.01 eV (0.6%), where the percentages are of those energies' mean size. r²SCAN+rVV10 makes the clean slab a stronger magnet than rev-vdW-DF2 does (0.81 μB an atom against 0.65), and can stand apart on it: counted from CH₄ and H₂, it puts a C atom 0.48 eV higher, against at most 0.13 on the pure metals without spin.", "series": ["Thermal ALD on Ni(111) with (CH3)3CNH2, in which the metal's precursor changes", "Thermal ALD on Ni(111) from Ni(CH2CHCH2)Cp, in which the co-reactant changes", "Thermal ALD from Ni(CH2CHCH2)Cp and (CH3)3CNH2, in which the film or its face changes"], "conditions": "Ni(CH2CHCH2)Cp at 10 Pa for 2 s, then (CH3)3CNH2 at 100 Pa for 10 s, each followed by 5 s in vacuum.", "method": {"slab": "The slab was cut from the crystal at rev-vdW-DF2's lattice (a = 3.497 Å), and is 6.1 Å thick, with its lowest 50% of atoms held. It's a magnet in rev-vdW-DF2, with up to 0.7 μB on an atom, and the learned potentials that proposed its structures take no spin.", "dft": "Plane-wave PAW DFT in our DFT code. Each adsorbed fragment and each step was calculated alone on a slab about 11 to 14 Å wide. Learned potentials proposed poses and paths, and rev-vdW-DF2 gave the structures and the adsorbates' harmonic vibrations. r²SCAN+rVV10, optB88-vdW and RPBE are single points on those. optB88-vdW is close kin to rev-vdW-DF2, so their agreement shows little. RPBE has no dispersion, and can leave a molecule unbound on those structures, which acts as a false barrier to its landing, so its kinetics means little for bulky precursors.", "network": "The steps were listed by rule: the loss of each ligand, the scissions of small fragments, chosen transfers of H and of ligands, and the ways to volatile products. A step outside that list may be faster. A metal complex or silane that any of our cycles doses is taken only in the pose in which it lands, even where a step makes it on the face. Some have a form that is lower by 0.2 to about 2 eV, so such a step can be far too slow. A larger ligand breaks down only by the one or two routes that a rough search with the learned potential PET-MAD found easiest, and takes H in one order. That choice matters: for one Ru precursor, adding other cycles' carbon fragments cut the growth 7 to 600 times, and the precursor's own deposition thousands of times.", "rates": "Harmonic transition-state theory, on the adsorbates' own modes less a saddle's lowest, with those under 50 cm⁻¹ raised to that, and ideal gases with their full entropy. There's no tunnelling, and equivalent paths count once. Diffusion and a molecule's landing in its adsorbed state are assumed to have no barrier. An atom joins or leaves a solid, with no barrier, as a bare adatom. On a flat face a lone one usually lies well above the solid, so the last ligand may leave more easily at a real step or island. A metal atom can also do so with one of the face's O, as at a kink, and in a further run with one halogen. Either can give etching, which may or may not be real. Where DFT's layers of a compound film's own elements, or of Al or Zn, gather into islands, atoms also pass straight between those and the solids, which can speed etching as well as growth, though a step's values are a lone adatom's. Other atoms first have to leave theirs.", "simulation": "Our own mean-field rate equations, with 15 sites a nm² and nothing fitted to measurements, ran from the clean face for up to 100 cycles. Residues can go on building up for thousands, so even a growth that isn't marked as still changing may later fall, or stop. By-products never return, one with a metal, Si or B but no C or H leaves no faster than its vapour pressure in that functional allows (where it isn't also a reactant, and the calculated solids and 100 Pa of O2 can make it up; RPBE's is often many powers of ten above the others', and can give false etching), and the face keeps its structure. In a cycle, residues stay on top and block the face, and a solid that their chemical potentials favour is only noted. The precursor was also run by itself, on the steps that all its cycles on this face share, and once more with its metal's carbides, nitrides, oxides and phosphides free to grow and one atomic layer of the film within reach. Any carbon of its own can also become graphite, with no barrier, in a third such run, and in no other. In those three its own O, and its N except on a nitride, are crowded as its other fragments are. No other solid has a surface of its own, so the model can miss the growth of an oxide that ends a real window. The cycles ended sooner only where they repeated exactly, or were very slow to integrate. Any others are marked as still changing if their deposit varied by over 5% plus 0.005 atoms a nm² in the last 30, unless they swing. A swing's mean can depend on the time steps. Bare foreign adatoms that are under 1e-20 a site name no solid, unless the face also holds islands of them, or bare carbon chains.", "crowding": "A fragment's binding weakens as in DFT's layers of it, or of one with the same two or more atoms other than H, and steeply beyond the densest, which a small cell can make too sharp for a large ligand. Any other, and NH3, is raised by the layer's spreading pressure times its van der Waals footprint, and if it's volatile by at most its binding. Any attraction in DFT's layers is left out, unless single atoms gather into islands. A gas with a calculated vapour pressure counts as volatile above 1e-4 Pa, a sharp switch that can itself start or stop the growth. Only this cycle's own layers lend their curves, so another cycle on this face may crowd the same fragment differently. A molecule that may lie on top of the layer takes almost no room, so one that evaporates slowly can pile up past a layer. A metal complex's saddle is raised as its reactants are, and any other by the mean of its two sides. There are no hydrogen bonds between unlike species, so NH3 and H2O are hindered too much. In 5678 of our rev-vdW-DF2 calculations of a fragment or a saddle in a layer of another, made after this rule was chosen, the mean rise was 0.52 eV, and 0.80 eV by this rule, whose mean error was 0.50 eV (77% of the rises' mean size). 40% of those layers were of O, CO, Cl or F, and 75% on pure metals. A full layer can jam, since a step's products need their whole size in it, which can give a false lack of growth. Growth can be very sensitive to those sizes: making one residue 7% smaller cut one cycle's a hundredfold, and giving fragments that differ only in H their own sizes, in place of one, moved some onsets by over 200 K, in several functionals alike. The model also assumes that H crowds only H, that bare metal atoms crowd only each other, that a co-reactant's own O, N, halogen, Si, B, Al or Zn species crowd only each other (but for O beside a halide or oxide precursor), and that all the rest crowd each other. In DFT's layers those groups do crowd each other. The assumption stands in for a real layer's defects and for reactions on top of it, so the groups' amounts can add up to more than a real face holds. One further run has a single group. Where a layer was calculated in two cells, and its lone fragment binds more strongly in the wider one than in the narrower, that gain is left out, as is any smaller repulsion."}, "checks_against_measurements": ["This model missed our pass mark against published processes (70% of each outcome right, and temperatures within 50 K, better than guessing their median and 75% in order). So did an earlier version, whose cases guided its changes. It ran at its own doses, on flat faces, and is fitted to no case, but wasn't built blind to any. Growth counted, self-limited or not, at any temperature that the paper tried, unless one foreign solid stayed favoured. The figures are rev-vdW-DF2's. Its new cases are too few for a pass. Of 6 processes that grew the metal, it grew it in 3, but all of those are just old cases with one more dose. In 6 that grew an oxide or a nitride, it grew no metal, but nothing else either. For 7 precursors, its temperatures of decomposition were a mean 219 K from the published ones (42% of the absolute temperature; +162 K with its sign), or 120 K (23%; +40 K) if their carbon can become graphite, against 85 K for guessing their median. Many of the published ones are only upper bounds, and one is disputed. On the old cases, which are no test of the changes, it grew the metal in 19 of the 24 that did (RPBE in 4, and rev-vdW-DF2 in 2 if every adsorbate crowds every other), and wrongly in 3 of the 11 that didn't. It was off by 78 K (16%; +58 K) in 18 lowest reported temperatures of growth, against 47 K for guessing, and by 267 K (50%; +255 K) in 8 of decomposition, or 126 K (24%; +37 K) with graphite, against 86 K. Temperatures outside 50 to 650 °C count as those ends, and without graphite 9 of the 15 precursors didn't decompose below 650 °C. Most of the processes that grew the metal burn the ligands of Ru, Rh or Ir, and none confirms the model's growth from a chloride, or of a silicide or an aluminide.", "The model also missed our pass mark on published processes for Co, Cu, Ni, Pt, W and four nitrides, with no silicide or aluminide among them. They were listed beforehand, but the model was then changed after runs on closely related cycles, and a few weren't calculated. In rev-vdW-DF2 it grew the metal in 13 of 15 that did (7 if every adsorbate crowds every other, and 4 in RPBE), though two of those were only a Cu precursor's own decomposition. The count stayed at 13 until more of nitrogen's steps were added, which made it 14, but that came after these results had been seen, so the gain is no test. It grew the metal in just 2 of 12 more that had been set aside as poorer tests. It grew a conducting nitride in 2 of 10 that did, and only from 450 °C. Of 28 that gave an oxide, another nitride or nothing, it wrongly grew the conductor in 11 (4 with that crowding), and nothing in 14. With O₂ or O₃ as the only co-reactant, all 12 processes of Co, Cu, Ni and W really gave oxides, but it gave the metal in 7. It was off by a mean 122 K (23% of the absolute temperature; +89 K with its sign) in 11 lowest reported temperatures of growth, most of all on the nitrides, against 79 K for guessing their median. In 11 temperatures of decomposition, many only bounds and none on Cu or Ni, it was off by 264 K (51%; +264 K), or 135 K (26%; +84 K) with graphite, against 66 K. Those figures count as 650 °C the 2 that didn't grow below that, and the 7 that didn't decompose (1 with graphite).", "Against the tabulated enthalpies of 26 whole reactions of 12 precursors (halides, carbonyls and RuO₄), for each molecule of precursor, the mean absolute error was 1.57 eV (47% of the mean size) in rev-vdW-DF2, 1.59 (47%) in r²SCAN+rVV10, 1.94 (57%) in optB88-vdW and 1.76 (52%) in RPBE. Every one was too far uphill in every method, so the methods' spread doesn't show this error. VASP repeated three of them in all but RPBE, and was a further 0.05 to 0.36 eV uphill (2% to 13% of the error). In rev-vdW-DF2, 93 differences between them of over 0.3 eV (5.1 on average) were 15% off, and 95% had the right sign. So rev-vdW-DF2 missed our pass mark (0.5 eV and 15%). For 3 that burn two precursors' ligands, the mean absolute error was 5.53 eV (8.9% of the mean size) in rev-vdW-DF2, 4.46 (7.1%) in r²SCAN+rVV10, 5.67 (9.1%) in optB88-vdW and 4.88 (7.8%) in RPBE. So rev-vdW-DF2 missed our pass mark (the same).", "Against 15 barriers of small molecules on Ru, Rh, Ir and NiAl, derived from measurements (three are those of functionals that match molecular beams, one of them RPBE), the mean absolute error was 0.41 eV (46% of the mean size) in rev-vdW-DF2, 0.50 (55%) in r²SCAN+rVV10, 0.35 (39%) in optB88-vdW and 0.16 (18%) in RPBE. On average rev-vdW-DF2 put the 7 from the gas 0.56 eV (77%) too low, the 5 splittings on the surface 0.29 eV (31%) too low and the 3 recombinations 0.28 eV (22%) too high. In rev-vdW-DF2, 29 differences between them of over 0.2 eV (0.87 on average) were 58% off, and 86% had the right sign. So rev-vdW-DF2 missed our pass mark (0.2 eV and 25%, with differences under 50% off and 85% right in sign). RPBE met it. Trends between faces are barely tested. No measured case had a halogen, a precursor or a large ligand, or was on Mo or a silicide.", "Against 9 binding energies of H, O and small molecules on Ru, Rh and Ir, derived from measurements, the mean absolute error was 0.33 eV (29% of the mean size) in rev-vdW-DF2, 0.49 (43%) in r²SCAN+rVV10, 0.33 (29%) in optB88-vdW and 0.29 (25%) in RPBE. In rev-vdW-DF2, all of them were too strong. RPBE's error is mostly that of NH₃ and two alkanes, which it binds too weakly or not at all. In rev-vdW-DF2, 7 differences between them of over 0.2 eV (0.61 on average) were 25% off, and 100% had the right sign. So rev-vdW-DF2 missed our pass mark (0.2 eV and 25%, with differences under 50% off and 85% right in sign). Trends between faces are barely tested. No measured case had a halogen, a precursor or a large ligand, or was on Mo or a compound."], "this_network": {"fragments": 102, "steps": {"with a saddle": 148, "with no saddle on their lowest proposed path": 1, "with an estimated top": 3}, "layers": 14}, "how_steps_are_given": "Each functional's list is the reaction energy and the barrier (electronic, in eV), and log10 of the rate constant per second at 200, 300 and 400 °C. All are for the bare face, and count from reactants that lie apart, so crowding changes them. A rate is the constant times each reactant's coverage, and a landing's is for one site at its dose's pressure. The bonds and the prefactor are rev-vdW-DF2's, and the prefactor goes with the electronic barrier at 300 °C. The lists of fastest steps rank only scissions, chosen transfers and desorption, and not additions or most other reverse steps, which may be faster.", "cycle": {"simulation": "rev-vdW-DF2's at 400 °C", "outcome": "no growth of Ni, with solid C favoured", "route": "A closed route for one unit of film, which doesn't run at any useful rate. It's pieced together from the commonest steps in any of that simulation's cycles, with a preference for taking up a co-reactant and for ordinary by-products.", "net": {"reaction": "Ni(CH2CHCH2)Cp(g) + 3/2 (CH3)3CNH2(g) → Ni(s) + 25/6 CH3CHCH2(g) + 3/2 HCN(g)", "electronic energy, and free energy at 200, 300 and 400 °C with each gas at 1 bar, in eV": {"rev-vdW-DF2": [2.91, -0.18, -0.76, -1.33], "r²SCAN+rVV10": [3.28, 0.19, -0.39, -0.96], "optB88-vdW": [2.62, -1.05, -1.63], "RPBE": [1.84, -1.25, -1.83, -2.4]}, "by_other_methods": {"about": "Enthalpy at 298 K, partly from measurement. The gases and the solid's free atoms are in each method, in Gaussians, with rev-vdW-DF2's vibrations. The atoms condense by their elements' measured enthalpies of sublimation (CRC Handbook, 2000), and a compound forms from its elements in rev-vdW-DF2. It has no spin–orbit coupling, whose lowering of a heavy atom would put deposition further downhill. No rate or simulation uses it. Against the tabulated enthalpies of 12 reductions of gaseous halides and oxides by H₂, the mean absolute error was 0.46 eV (20% of the mean size) in ωB97M-V, 0.55 (23%) in ωB97M(2) and 0.35 (15%) in CCSD(T). So ωB97M-V missed our pass mark (0.5 eV and 15%). On the 26 reactions by which the slabs' methods were checked, the mean absolute error was 0.72 eV (21% of the mean size) in ωB97M-V, 0.85 (25%) in ωB97M(2) and 0.32 (9.4%) in CCSD(T). On the 3 that burn ligands, the mean absolute error was 1.68 eV (2.7% of the mean size) in ωB97M-V, 1.68 (2.7%) in ωB97M(2) and 0.32 (2.1%) in CCSD(T) (on the 1 that gave a value). No scored case had Rh or Ir. The double hybrid ωB97M(2) can break down on Ni and Co complexes: it gives 4.0 eV for Ni(CO)4 → Ni + 4 CO, over twice CCSD(T)'s 1.9. No scored case had Co.", "enthalpy_at_25_°C_eV": {"CCSD(T)": 2.69, "ωB97M-V": 1.82, "ωB97M(2)": 3.76}}}, "doses": [{"dose": "Ni(CH2CHCH2)Cp", "sum": "Ni(CH2CHCH2)Cp(g) + 15/2 CCHCHC* → Ni(s) + 25/6 CH3CHCH2(g) + 17/2 CCC*", "steps": [{"step": "Ni(CH2CHCH2)Cp(g) → Ni(CH2CHCH2)(Cp)*", "rev-vdW-DF2": [-1.08, 0.0, 3.8, 3.8, 3.7], "r²SCAN+rVV10": [-1.18, 0.0, 3.8, 3.8, 3.7], "optB88-vdW": [-1.03, 0.0, 3.8, 3.8, 3.7], "RPBE": [0.55, 0.55, -6.0, -4.9, -4.1]}, {"step": "Ni(CH2CHCH2)(Cp)* → Ni(cyclo[CCHCHCHCH])(CH2CHCH2)* + H*", "rev-vdW-DF2": [-1.73, 0.55, 8.1, 9.0, 9.6], "r²SCAN+rVV10": [-1.84, 0.5, 8.6, 9.3, 9.9], "optB88-vdW": [-1.71, 0.53, 8.3, 9.1, 9.7], "RPBE": [-1.18, 0.42, 9.5, 10.1, 10.6], "bonds_at_the_saddle": "C–H 1.65 Å", "log10_prefactor": 13.8}, {"step": "Ni(cyclo[CCHCHCHCH])(CH2CHCH2)* → Ni(CH2CHCH2)* + cyclo[CCHCHCHCH]*", "note": "Its lowest proposed path only rose, with no saddle, so the barrier is a lower bound for that path.", "rev-vdW-DF2": [0.91, 0.91, 4.4, 6.0, 7.1], "r²SCAN+rVV10": [1.04, 1.04, 3.0, 5.0, 6.4], "optB88-vdW": [0.88, 0.88, 4.7, 6.4, 7.4], "RPBE": [0.62, 0.69, 6.1, 7.3, 8.2], "log10_prefactor": 14.0}, {"step": "cyclo[CCHCHCHCH]* → CHCHCHCHC*", "rev-vdW-DF2": [-0.25, 0.58, 7.0, 8.0, 8.7], "r²SCAN+rVV10": [-0.37, 0.61, 6.7, 7.7, 8.5], "optB88-vdW": [-0.23, 0.65, 6.2, 7.4, 8.2], "RPBE": [-0.17, 0.7, 5.7, 6.9, 7.8], "bonds_at_the_saddle": "C–C 1.92 Å", "log10_prefactor": 13.1}, {"step": "CHCHCHCHC* → CHCCHCHC* + H*", "rev-vdW-DF2": [-0.28, 0.75, 6.7, 7.9, 8.8], "r²SCAN+rVV10": [-0.09, 0.98, 4.2, 5.9, 7.0], "optB88-vdW": [-0.24, 0.76, 6.6, 7.8, 8.6], "RPBE": [-0.29, 0.72, 7.0, 8.2, 9.0], "bonds_at_the_saddle": "C–H 1.52 Å", "log10_prefactor": 14.5}, {"step": "CHCCHCHC* → CCHCHC* + CH*", "rev-vdW-DF2": [0.39, 1.11, 1.4, 3.4, 4.8], "r²SCAN+rVV10": [0.41, 1.06, 1.9, 3.8, 5.2], "optB88-vdW": [0.43, 1.18, 0.7, 2.8, 4.3], "RPBE": [0.55, 1.32, -0.8, 1.6, 3.3], "bonds_at_the_saddle": "C–C 1.93 Å", "log10_prefactor": 13.2}, {"step": "CCHCHC* → 2 CHC*", "times": "17/2", "rev-vdW-DF2": [0.29, 1.38, -0.5, 2.0, 3.8], "r²SCAN+rVV10": [0.21, 1.32, 0.2, 2.5, 4.2], "optB88-vdW": [0.34, 1.45, -1.2, 1.4, 3.3], "RPBE": [0.37, 1.49, -1.6, 1.1, 3.0], "bonds_at_the_saddle": "C–C 1.98 Å", "log10_prefactor": 14.2}, {"step": "CHC* → C2* + H*", "times": "83/6", "rev-vdW-DF2": [0.51, 1.3, 1.0, 3.1, 4.7], "r²SCAN+rVV10": [0.42, 1.28, 1.2, 3.3, 4.8], "optB88-vdW": [0.53, 1.35, 0.4, 2.6, 4.2], "RPBE": [0.57, 1.35, 0.4, 2.7, 4.3], "bonds_at_the_saddle": "C–H 1.46 Å", "log10_prefactor": 14.5}, {"step": "Ni(CH2CHCH2)* + H* → Ni* + CH3CHCH2*", "note": "Its top is the highest of several saddles.", "rev-vdW-DF2": [0.36, 0.79, 4.4, 5.8, 6.8], "r²SCAN+rVV10": [0.25, 0.74, 5.0, 6.3, 7.2], "optB88-vdW": [0.38, 0.89, 3.3, 4.9, 6.0], "RPBE": [0.65, 1.15, 0.6, 2.7, 4.1], "bonds_at_the_saddle": "Ni–C 1.96 Å, C–H 1.75 Å", "log10_prefactor": 12.8}, {"step": "CHC* + H* → C2H2*", "times": "19/6", "rev-vdW-DF2": [-0.31, 0.82, 5.1, 6.6, 7.7], "r²SCAN+rVV10": [-0.29, 0.84, 4.9, 6.5, 7.6], "optB88-vdW": [-0.34, 0.83, 4.9, 6.5, 7.6], "RPBE": [-0.39, 0.85, 4.8, 6.3, 7.5], "bonds_at_the_saddle": "C–H 1.77 Å", "log10_prefactor": 13.8}, {"step": "C2* → 2 C*", "times": "16/3", "rev-vdW-DF2": [0.36, 1.46, -2.3, 0.4, 2.3], "r²SCAN+rVV10": [0.66, 1.79, -5.7, -2.5, -0.2], "optB88-vdW": [0.37, 1.49, -2.6, 0.1, 2.0], "RPBE": [0.51, 1.56, -3.3, -0.4, 1.6], "bonds_at_the_saddle": "C–C 2.00 Å", "log10_prefactor": 13.3}, {"step": "C2* + C* → CCC*", "times": "17/2", "rev-vdW-DF2": [-0.28, 1.13, 1.1, 3.2, 4.7], "r²SCAN+rVV10": [-0.24, 1.31, -0.7, 1.7, 3.4], "optB88-vdW": [-0.3, 1.16, 0.8, 3.0, 4.5], "RPBE": [-0.34, 1.24, -0.1, 2.2, 3.8], "bonds_at_the_saddle": "C–C 1.69 Å", "log10_prefactor": 13.2}, {"step": "C* + H* → CH*", "times": "13/6", "rev-vdW-DF2": [-0.43, 0.87, 4.6, 6.2, 7.3], "r²SCAN+rVV10": [-0.42, 0.85, 4.8, 6.3, 7.5], "optB88-vdW": [-0.48, 0.88, 4.5, 6.1, 7.3], "RPBE": [-0.58, 0.85, 4.7, 6.3, 7.4], "bonds_at_the_saddle": "C–H 1.73 Å", "log10_prefactor": 13.8}, {"step": "C2H2* + CH* → CHCHCH*", "times": "19/6", "rev-vdW-DF2": [0.28, 1.04, 1.8, 3.7, 5.1], "r²SCAN+rVV10": [0.17, 0.98, 2.4, 4.3, 5.5], "optB88-vdW": [0.23, 1.06, 1.5, 3.5, 4.9], "RPBE": [0.25, 1.05, 1.6, 3.6, 5.0], "bonds_at_the_saddle": "C–C 1.98 Å", "log10_prefactor": 12.9}, {"step": "CHCHCH* + H* → CH2CHCH*", "times": "19/6", "rev-vdW-DF2": [0.13, 0.58, 7.1, 8.2, 9.0], "r²SCAN+rVV10": [0.06, 0.56, 7.3, 8.4, 9.1], "optB88-vdW": [0.11, 0.6, 6.9, 8.1, 8.9], "RPBE": [0.05, 0.56, 7.3, 8.4, 9.1], "bonds_at_the_saddle": "C–H 1.70 Å", "log10_prefactor": 13.3}, {"step": "CH2CHCH* + H* → CH2CHCH2*", "times": "19/6", "rev-vdW-DF2": [0.0, 0.56, 7.5, 8.5, 9.3], "r²SCAN+rVV10": [-0.01, 0.58, 7.2, 8.3, 9.1], "optB88-vdW": [-0.04, 0.56, 7.4, 8.5, 9.2], "RPBE": [-0.07, 0.56, 7.5, 8.5, 9.3], "bonds_at_the_saddle": "C–H 1.75 Å", "log10_prefactor": 13.4}, {"step": "CH2CHCH2* + H* → CH3CHCH2*", "times": "19/6", "rev-vdW-DF2": [0.25, 0.72, 5.3, 6.8, 7.8], "r²SCAN+rVV10": [0.3, 0.88, 3.6, 5.4, 6.6], "optB88-vdW": [0.12, 0.65, 6.1, 7.4, 8.3], "RPBE": [-0.08, 0.52, 7.4, 8.5, 9.3], "bonds_at_the_saddle": "C–H 1.44 Å", "log10_prefactor": 13.1}, {"step": "CH3CHCH2* → CH3CHCH2(g)", "times": "25/6", "rev-vdW-DF2": [1.11, 1.11, 5.8, 7.8, 9.1], "r²SCAN+rVV10": [1.31, 1.31, 3.6, 6.0, 7.6], "optB88-vdW": [1.04, 1.04, 6.5, 8.4, 9.6], "RPBE": [0.05, 0.05, 13.0, 13.1, 13.1], "log10_prefactor": 17.5}, {"step": "Ni* → Ni(s)", "reaction_energy_eV": {"rev-vdW-DF2": -1.17, "r²SCAN+rVV10": -1.26, "optB88-vdW": -1.11, "RPBE": -1.05}}]}, {"dose": "(CH3)3CNH2", "sum": "3/2 (CH3)3CNH2(g) + 17/2 CCC* → 15/2 CCHCHC* + 3/2 HCN(g)", "steps": [{"step": "(CH3)3CNH2(g) → (CH3)3CNH2*", "times": "3/2", "rev-vdW-DF2": [-1.24, 0.0, 5.0, 4.9, 4.9], "r²SCAN+rVV10": [-1.36, 0.0, 5.0, 4.9, 4.9], "optB88-vdW": [-1.33, 0.0, 5.0, 4.9, 4.9], "RPBE": [-0.2, 0.0, 2.1, 2.0, 1.9]}, {"step": "(CH3)3CNH2* → CH3C(CH2)(CH3)NH2* + H*", "times": "3/2", "rev-vdW-DF2": [0.15, 0.78, 5.6, 6.7, 7.6], "r²SCAN+rVV10": [0.03, 0.8, 5.4, 6.6, 7.5], "optB88-vdW": [0.28, 0.89, 4.5, 5.8, 6.8], "RPBE": [0.58, 1.09, 2.3, 4.0, 5.3], "bonds_at_the_saddle": "C–H 1.57 Å", "log10_prefactor": 13.6}, {"step": "CH3C(CH2)(CH3)NH2* → CH3C(CH)(CH3)NH2* + H*", "times": "3/2", "rev-vdW-DF2": [-0.29, 0.4, 10.1, 10.6, 11.0], "r²SCAN+rVV10": [-0.21, 0.48, 9.1, 9.9, 10.4], "optB88-vdW": [-0.21, 9.3, 10.0, 10.5], "RPBE": [-0.15, 0.5, 9.0, 9.8, 10.3], "bonds_at_the_saddle": "C–H 1.59 Å", "log10_prefactor": 14.1}, {"step": "CH3C(CH)(CH3)NH2* → CH3C(C)(CH3)NH2* + H*", "times": "3/2", "rev-vdW-DF2": [-0.27, 0.38, 10.1, 10.6, 11.0], "r²SCAN+rVV10": [-0.18, 9.1, 9.8, 10.3], "optB88-vdW": [-0.25, 0.4, 9.8, 10.4, 10.8], "RPBE": [-0.22, 0.43, 9.5, 10.1, 10.6], "bonds_at_the_saddle": "C–H 1.72 Å", "log10_prefactor": 13.9}, {"step": "CH3C(C)(CH3)NH2* → CH3C(C)CH3* + NH2*", "times": "3/2", "rev-vdW-DF2": [-0.17, 1.05, 3.0, 4.9, 6.2], "r²SCAN+rVV10": [-0.26, 1.13, 2.3, 4.2, 5.6], "optB88-vdW": [-0.18, 1.06, 2.9, 4.8, 6.1], "RPBE": [-0.16, 1.15, 2.0, 4.0, 5.4], "bonds_at_the_saddle": "C–N 2.04 Å", "log10_prefactor": 14.1}, {"step": "CH3C(C)CH3* → CH3C(C)CH2* + H*", "times": "3/2", "rev-vdW-DF2": [0.1, 0.8, 5.5, 6.7, 7.6], "r²SCAN+rVV10": [0.03, 0.86, 4.8, 6.1, 7.1], "optB88-vdW": [0.25, 0.91, 4.3, 5.7, 6.7], "RPBE": [0.45, 1.05, 2.8, 4.5, 5.7], "bonds_at_the_saddle": "C–H 1.54 Å", "log10_prefactor": 13.7}, {"step": "CH3C(C)CH2* → CH3C(C)CH* + H*", "times": "3/2", "rev-vdW-DF2": [-0.08, 0.51, 9.0, 9.7, 10.3], "r²SCAN+rVV10": [0.01, 0.57, 8.3, 9.2, 9.8], "optB88-vdW": [-0.05, 0.56, 8.4, 9.3, 9.9], "RPBE": [-0.03, 0.56, 8.4, 9.3, 9.9], "bonds_at_the_saddle": "C–H 1.70 Å", "log10_prefactor": 14.2}, {"step": "CH3C(C)CH* → CH3C(C)C* + H*", "times": "3/2", "rev-vdW-DF2": [0.1, 0.75, 6.3, 7.5, 8.4], "r²SCAN+rVV10": [0.1, 0.79, 5.8, 7.1, 8.1], "optB88-vdW": [0.15, 0.8, 5.7, 7.0, 8.0], "RPBE": [0.17, 0.84, 5.3, 6.7, 7.7], "bonds_at_the_saddle": "C–H 1.79 Å", "log10_prefactor": 14.1}, {"step": "CH3C(C)C* → CH2C(C)C* + H*", "times": "3/2", "rev-vdW-DF2": [0.69, 1.32, 0.1, 2.3, 3.9], "r²SCAN+rVV10": [0.79, 1.41, -0.8, 1.5, 3.2], "optB88-vdW": [0.71, 1.41, -0.8, 1.5, 3.2], "RPBE": [0.7, 1.55, -2.4, 0.3, 2.1], "bonds_at_the_saddle": "C–H 1.55 Å", "log10_prefactor": 13.9}, {"step": "CH2C(C)C* → CHC(C)C* + H*", "times": "3/2", "rev-vdW-DF2": [0.4, 0.95, 4.1, 5.6, 6.7], "r²SCAN+rVV10": [0.41, 0.97, 3.9, 5.4, 6.5], "optB88-vdW": [0.53, 1.09, 2.6, 4.3, 5.6], "RPBE": [0.8, 1.36, -0.3, 2.0, 3.6], "bonds_at_the_saddle": "C–H 1.80 Å", "log10_prefactor": 13.9}, {"step": "CHC(C)C* → CCC* + CH*", "times": "3/2", "rev-vdW-DF2": [-0.46, 0.53, 8.1, 9.0, 9.7], "r²SCAN+rVV10": [-0.54, 0.35, 10.0, 10.6, 11.1], "optB88-vdW": [-0.49, 0.57, 7.6, 8.7, 9.4], "RPBE": [-0.44, 0.59, 7.4, 8.5, 9.3], "bonds_at_the_saddle": "C–C 1.94 Å", "log10_prefactor": 13.7}, {"step": "CCC* → C2* + C*", "times": "10", "rev-vdW-DF2": [0.28, 1.41, -1.9, 0.7, 2.5], "r²SCAN+rVV10": [0.24, 1.55, -3.4, -0.5, 1.4], "optB88-vdW": [0.3, 1.46, -2.4, 0.2, 2.1], "RPBE": [0.34, 1.58, -3.7, -0.8, 1.2], "bonds_at_the_saddle": "C–C 1.69 Å", "log10_prefactor": 13.1}, {"step": "NH2* → NH* + H*", "times": "3/2", "rev-vdW-DF2": [-0.38, 0.74, 7.2, 8.2, 9.0], "r²SCAN+rVV10": [-0.31, 0.8, 6.5, 7.7, 8.5], "optB88-vdW": [-0.32, 0.82, 6.3, 7.5, 8.3], "RPBE": [-0.23, 0.87, 5.7, 7.0, 8.0], "bonds_at_the_saddle": "N–H 1.36 Å", "log10_prefactor": 14.7}, {"step": "NH* → H* + N*", "times": "3/2", "rev-vdW-DF2": [0.29, 1.37, 0.8, 3.1, 4.7], "r²SCAN+rVV10": [0.36, 1.47, -0.3, 2.2, 3.9], "optB88-vdW": [0.32, 1.43, 0.2, 2.6, 4.3], "RPBE": [0.35, 1.4, 0.5, 2.8, 4.4], "bonds_at_the_saddle": "N–H 1.39 Å", "log10_prefactor": 15.1}, {"step": "CH* + N* → HCN*", "times": "3/2", "rev-vdW-DF2": [-0.06, 1.17, 0.8, 3.0, 4.5], "r²SCAN+rVV10": [-0.3, 1.12, 1.3, 3.4, 4.9], "optB88-vdW": [-0.04, 1.19, 0.6, 2.8, 4.4], "RPBE": [-0.07, 1.19, 0.6, 2.9, 4.4], "bonds_at_the_saddle": "C–N 1.84 Å", "log10_prefactor": 13.3}, {"step": "HCN* → HCN(g)", "times": "3/2", "rev-vdW-DF2": [1.7, 1.7, -0.9, 2.2, 4.3], "r²SCAN+rVV10": [1.92, 1.92, -3.2, 0.3, 2.7], "optB88-vdW": [1.55, 1.55, 0.7, 3.5, 5.4], "RPBE": [0.83, 0.83, 8.3, 9.8, 10.8], "log10_prefactor": 17.1}, {"step": "2 C* → C2*", "times": "5", "rev-vdW-DF2": [-0.36, 1.11, 1.7, 3.7, 5.2], "r²SCAN+rVV10": [-0.66, 1.13, 1.5, 3.5, 5.0], "optB88-vdW": [-0.37, 1.12, 1.6, 3.6, 5.1], "RPBE": [-0.51, 1.05, 2.4, 4.3, 5.6], "bonds_at_the_saddle": "C–C 2.00 Å", "log10_prefactor": 13.5}, {"step": "C2* + H* → CHC*", "times": "15", "rev-vdW-DF2": [-0.51, 0.79, 5.5, 6.9, 7.9], "r²SCAN+rVV10": [-0.42, 0.86, 4.7, 6.3, 7.4], "optB88-vdW": [-0.53, 0.82, 5.1, 6.6, 7.6], "RPBE": [-0.57, 0.78, 5.6, 7.0, 7.9], "bonds_at_the_saddle": "C–H 1.46 Å", "log10_prefactor": 13.8}, {"step": "2 CHC* → CCHCHC*", "times": "15/2", "rev-vdW-DF2": [-0.29, 1.1, 1.1, 3.2, 4.6], "r²SCAN+rVV10": [-0.21, 1.11, 1.0, 3.1, 4.5], "optB88-vdW": [-0.34, 1.11, 1.0, 3.1, 4.6], "RPBE": [-0.37, 1.12, 0.9, 3.0, 4.5], "bonds_at_the_saddle": "C–C 1.98 Å", "log10_prefactor": 12.8}]}]}, "competing_reactions": {"fastest_steps_of_each_reactant_and_ligand": {"Ni(CH2CHCH2)(Cp)*": [{"step": "Ni(CH2CHCH2)(Cp)* → Ni(cyclo[CCHCHCHCH])(CH2CHCH2)* + H*", "values": "as above"}, {"step": "Ni(CH2CHCH2)(Cp)* → Ni(CH2CHCH2)* + (Cp)*", "rev-vdW-DF2": [-1.5, 8.1, 8.8, 9.3], "r²SCAN+rVV10": [-1.48, 0.52, 7.5, 8.3, 8.9], "optB88-vdW": [-1.55, 0.48, 8.0, 8.7, 9.2], "RPBE": [-1.3, 0.77, 4.9, 6.1, 7.0], "bonds_at_the_saddle": "Ni–C 1.99 Å", "log10_prefactor": 12.9}, {"step": "Ni(CH2CHCH2)(Cp)* → Ni(CH2CHCH)(Cp)* + H*", "rev-vdW-DF2": [-1.61, 0.55, 7.8, 8.6, 9.2], "r²SCAN+rVV10": [-1.85, 0.51, 8.2, 8.9, 9.5], "optB88-vdW": [-1.55, 0.55, 7.8, 8.6, 9.2], "RPBE": [-1.2, 0.4, 9.4, 9.9, 10.3], "bonds_at_the_saddle": "C–H 1.50 Å", "log10_prefactor": 13.4}, {"step": "Ni(CH2CHCH2)(Cp)* → Ni(CH2CHCH2)Cp(g)", "rev-vdW-DF2": [1.08, 1.08, 5.5, 7.4, 8.8], "r²SCAN+rVV10": [1.18, 1.18, 4.4, 6.5, 8.0], "optB88-vdW": [1.03, 1.03, 6.1, 7.9, 9.1], "RPBE": [-0.55, 0.0, 13.0, 13.1, 13.1], "log10_prefactor": 16.9}], "(CH3)3CNH2*": [{"step": "(CH3)3CNH2* → (CH3)3CNH2(g)", "rev-vdW-DF2": [1.24, 1.24, 4.8, 7.0, 8.4], "r²SCAN+rVV10": [1.36, 1.36, 3.5, 5.9, 7.5], "optB88-vdW": [1.33, 1.33, 3.9, 6.2, 7.8], "RPBE": [0.2, 0.2, 13.0, 13.1, 13.1], "log10_prefactor": 17.8}, {"step": "(CH3)3CNH2* → CH3C(CH2)(CH3)NH2* + H*", "values": "as above"}], "CH2CHCH2*": [{"step": "CH2CHCH2* → CH2CHCH* + H*", "rev-vdW-DF2": [0.0, 0.55, 8.3, 9.1, 9.7], "r²SCAN+rVV10": [0.01, 0.59, 7.9, 8.8, 9.4], "optB88-vdW": [0.04, 0.6, 7.8, 8.7, 9.4], "RPBE": [0.07, 0.62, 7.5, 8.5, 9.2], "bonds_at_the_saddle": "C–H 1.75 Å", "log10_prefactor": 14.0}], "(Cp)*": [{"step": "(Cp)* → CHCHCHCHCH*", "rev-vdW-DF2": [0.52, 0.9, 3.6, 5.2, 6.3], "r²SCAN+rVV10": [0.49, 0.91, 3.6, 5.1, 6.3], "optB88-vdW": [0.61, 0.97, 2.9, 4.6, 5.8], "RPBE": [0.7, 1.02, 2.4, 4.2, 5.4], "bonds_at_the_saddle": "C–C 2.04 Å", "log10_prefactor": 13.2}, {"step": "(Cp)* → cyclo[CCHCHCHCH]* + H*", "rev-vdW-DF2": [0.67, 1.19, 2.2, 4.2, 5.6], "r²SCAN+rVV10": [0.68, 1.25, 1.6, 3.7, 5.1], "optB88-vdW": [0.72, 1.24, 1.6, 3.7, 5.2], "RPBE": [0.74, 1.28, 1.2, 3.4, 4.9], "bonds_at_the_saddle": "C–H 1.89 Å", "log10_prefactor": 14.7}]}, "the_precursor_alone": {"about": "One dose and purge of the precursor on the clean face at 400 °C, in rev-vdW-DF2's simulation.", "gases_given_off_less_taken_up_per_nm2": {"H2(g)": 6.8, "Ni(CH2CHCH2)Cp(g)": -2.2, "C2H2(g)": 0.0097}, "left_on_each_nm2": {"CCHCHC*": 2.3, "CCHCCHC*": 0.99, "CHCCHC*": 0.78}, "one_of_its_routes": "Ni(CH2CHCH2)Cp(g) → Ni(s) + 2 CCHCHC* + 3 H2(g)", "steps": [{"step": "Ni(CH2CHCH2)Cp(g) → Ni(CH2CHCH2)(Cp)*", "values": "as above"}, {"step": "Ni(CH2CHCH2)(Cp)* → Ni(cyclo[CCHCHCHCH])(CH2CHCH2)* + H*", "values": "as above"}, {"step": "Ni(cyclo[CCHCHCHCH])(CH2CHCH2)* → Ni(CH2CHCH2)* + cyclo[CCHCHCHCH]*", "values": "as above"}, {"step": "cyclo[CCHCHCHCH]* → CHCHCHCHC*", "values": "as above"}, {"step": "CHCHCHCHC* → CHCCHCHC* + H*", "values": "as above"}, {"step": "CHCCHCHC* → CCHCHC* + CH*", "values": "as above"}, {"step": "Ni(CH2CHCH2)* → Ni* + CH2CHCH2*", "rev-vdW-DF2": [0.11, 0.42, 7.8, 8.5, 9.0], "r²SCAN+rVV10": [-0.05, 0.32, 8.9, 9.4, 9.8], "optB88-vdW": [0.26, 0.46, 7.4, 8.1, 8.7], "RPBE": [0.72, 0.9, 2.7, 4.3, 5.4], "bonds_at_the_saddle": "Ni–C 2.65 Å", "log10_prefactor": 12.2}, {"step": "CH2CHCH2* → CH2CHCH* + H*", "values": "as above"}, {"step": "CH2CHCH* → CHCHCH* + H*", "rev-vdW-DF2": [-0.13, 0.45, 9.5, 10.1, 10.6], "r²SCAN+rVV10": [-0.06, 0.5, 8.9, 9.7, 10.3], "optB88-vdW": [-0.11, 0.49, 9.0, 9.8, 10.3], "RPBE": [-0.05, 0.51, 8.8, 9.6, 10.2], "bonds_at_the_saddle": "C–H 1.70 Å", "log10_prefactor": 14.1}, {"step": "CHCHCH* → C2H2* + CH*", "rev-vdW-DF2": [-0.28, 0.75, 5.2, 6.6, 7.6], "r²SCAN+rVV10": [-0.17, 0.81, 4.7, 6.1, 7.1], "optB88-vdW": [-0.23, 0.83, 4.5, 6.0, 7.0], "RPBE": [-0.25, 0.81, 4.7, 6.1, 7.2], "bonds_at_the_saddle": "C–C 1.98 Å", "log10_prefactor": 13.2}, {"step": "2 CH* → C2H2*", "rev-vdW-DF2": [-0.32, 0.75, 5.0, 6.5, 7.4], "r²SCAN+rVV10": [-0.52, 0.66, 6.0, 7.3, 8.1], "optB88-vdW": [-0.28, 0.78, 4.6, 6.1, 7.2], "RPBE": [-0.31, 0.78, 4.7, 6.2, 7.2], "bonds_at_the_saddle": "C–C 1.90 Å", "log10_prefactor": 13.0}, {"step": "C2H2* → CHC* + H*", "times": "2", "rev-vdW-DF2": [0.31, 1.13, 2.9, 4.8, 6.1], "r²SCAN+rVV10": [0.29, 1.13, 2.9, 4.8, 6.2], "optB88-vdW": [0.34, 1.17, 2.4, 4.4, 5.8], "RPBE": [0.39, 1.24, 1.7, 3.9, 5.3], "bonds_at_the_saddle": "C–H 1.77 Å", "log10_prefactor": 14.7}, {"step": "2 CHC* → CCHCHC*", "values": "as above"}, {"step": "2 H* → H2*, with no saddle by assumption", "times": "3", "note": "Many starts of H2* fell apart as they relaxed on the learned potential PET-MAD, so the simulation lets it split and rejoin with no saddle, beside any path that has one. DFT didn't test that.", "reaction_energy_eV": {"rev-vdW-DF2": 0.82, "r²SCAN+rVV10": 0.85, "optB88-vdW": 0.79, "RPBE": 0.76}}, {"step": "H2* → H2(g)", "times": "3", "rev-vdW-DF2": [0.26, 0.26, 11.8, 12.2, 12.4], "r²SCAN+rVV10": [0.35, 0.35, 10.9, 11.4, 11.7], "optB88-vdW": [0.2, 0.2, 12.5, 12.7, 12.9], "RPBE": [0.0, 0.0, 13.0, 13.1, 13.1], "log10_prefactor": 14.4}, {"step": "Ni* → Ni(s)", "values": "as above"}]}, "by_thermodynamics": {"about": "Each reactant's most favourable overall reaction by itself or with the film, whatever its rate, among the calculated solids and this network's gases, by rev-vdW-DF2's free energy at 300 °C.", "Ni(CH2CHCH2)Cp": {"reaction": "Ni(CH2CHCH2)Cp(g) → Ni(s) + 11/2 C(s) + 5/2 CH4(g)", "electronic energy, and free energy at 200, 300 and 400 °C with each gas at 1 bar, in eV": {"rev-vdW-DF2": [-4.39, -5.11, -5.25, -5.38], "r²SCAN+rVV10": [-4.53, -5.25, -5.39, -5.52], "optB88-vdW": [-4.5, -5.22, -5.36, -5.49], "RPBE": [-3.59, -4.31, -4.45, -4.57]}, "agreement": "The functionals agree on the sign at 300 °C, where they differ by up to 0.94 eV, or 18% of its mean size."}, "(CH3)3CNH2": {"reaction": "(CH3)3CNH2(g) → 5/4 C(s) + 1/2 N2(g) + 11/4 CH4(g)", "electronic energy, and free energy at 200, 300 and 400 °C with each gas at 1 bar, in eV": {"rev-vdW-DF2": [-0.53, -2.19, -2.48, -2.77], "r²SCAN+rVV10": [-0.49, -2.15, -2.44, -2.73], "optB88-vdW": [-0.62, -2.29, -2.58, -2.87], "RPBE": [-0.92, -2.58, -2.88, -3.17]}, "agreement": "The functionals agree on the sign at 300 °C, where they differ by up to 0.44 eV, or 17% of its mean size."}}, "decomposition_in_the_gas": {"method": "Single points in Gaussian bases in our DFT code, on PBE0-D3(BJ) structures, for the single steps that a search with the learned potential OrbMol-v2 found likeliest. Saddles have transition-state theory's rates, and bonds that break without one a ceiling, from rejoining at every collision. The rates are for 10 Pa of the vapour in 100 Pa of N2, and are forward ones alone, so less is lost where the products rejoin. Surfaces, chains and routes of several steps aren't counted, and can be far faster. Against 5 measured rates of silanes' and aluminium alkyls' eliminations at high pressure, the rates were off by a mean factor of 18.1 in ωB97M-V, 19.8 in PBE0-D3(BJ) and 86.0 in r²SCAN-D4. As free-energy barriers, in ωB97M-V, 8 differences between them of over 0.2 eV (0.68 on average) were 29% off, and 100% had the right sign. So ωB97M-V missed our pass mark (tenfold, with differences under 50% off and 85% right in sign). No transition metal's rate was checked, nor the slowing at low pressure. These rates aren't in the simulation.", "Ni(CH2CHCH2)Cp": {"fastest_at_400_°C": "Ni(CH2CHCH2)Cp → NiHCp + CH2CCH2", "doubts": ["Some of these results are doubtful; see the notes after them."], "log10 of a ceiling on the calculated channels' forward rate per second at 200, 300 and 400 °C": {"ωB97M-V": [-7.3, -2.6, 0.7], "PBE0-D3(BJ)": [-8.6, -3.6, -0.2], "r²SCAN-D4": [-12.4, -6.8, -2.9], "ωB97M(2)": [-23.1, -15.6, -10.4], "CCSD(T)": [-15.0, -8.9, -4.7]}, "notes_on_the_results": {"doubts": ["The fastest channel, Ni(CH2CHCH2)Cp → NiHCp + CH2CCH2, needs a change of spin, so its real rate may be lower by many powers of ten.", "ωB97M-V's energy of Ni(CH2CHCH2)Cp → NiHCp + CH2CCH2 is 70 kJ/mol below CCSD(T)'s 337 (both electronic), so the main value is unsure.", "The energy of Ni(CH2CHCH2)Cp → NiHCp + CH2CCH2 by ωB97M(2) lies 97 kJ/mol outside the other functionals' 267 to 313 (all electronic). Either side may be wrong."]}}, "(CH3)3CNH2": {"fastest_at_400_°C": "(CH3)3CNH2 → CH3C(CH3)NH2 + CH3", "log10 of a ceiling on the calculated channels' forward rate per second at 200, 300 and 400 °C": {"ωB97M-V": [-17.9, -11.6, -7.0], "PBE0-D3(BJ)": [-16.1, -9.9, -5.6], "r²SCAN-D4": [-13.8, -7.9, -3.9], "ωB97M(2)": [-18.6, -12.3, -7.6], "CCSD(T)": [-18.3, -11.8, -7.1]}}}}, "simulated_growth": {"about": "Simulated every 25 °C. Growth is the metal's atoms a nm² in the last cycle, and counts from 0.15. It's unlimited, as in chemical vapour deposition, if it's over 30 or if a dose of the precursor by itself still deposits over a quarter as much after 200 to 1,900 s of it, on the shared steps, which lack any traps or routes that this cycle's add. That deposit may then still be changing, by tenfold or more. What one reactant deposits otherwise is named at about that share, and etching is a net loss of the metal. Such rates assume an endless supply of gas. Self-limited growth needn't be saturated, since the cycle may clear the residues that stop a reactant by itself. A window is where growth is self-limited, the metal's share of the deposit is within 9 at.% of the film's, the precursor doesn't go on depositing with its residues, and no foreign solid is named. One is named only if it's favoured at the end of every dose (in unlimited growth, of the precursor's), among the elements and the incomplete set of compounds, nearly all binary, that were calculated. The face also has to hold over one atom a nm² of each of its foreign elements, even if only in whole ligands, so a solid may be favoured within a window too. Of several, the one that gains most for each of its atoms is named, though another may be more stable. All four functionals put every checked deposition from a halide, a carbonyl or RuO4 too far uphill, by about half of its enthalpy's mean size, so a lack of growth, or etching, may be false even where they agree.", "doubt": "The precursor's carbon has no sink in the model's main runs, so any that stays shuts the face, and limits the growth by assumption. A lack of deposition by the precursor alone, or a window's upper end, is therefore no sign that it's stable. In the other limit, if its carbon can also become graphite with no barrier, which may be too easy, the precursor alone first goes on depositing at 300 °C in rev-vdW-DF2. Only bare C atoms and chains become graphite, so any other fragments can jam the face, and delay that by over 100 K.", "rev-vdW-DF2": {"outcomes": {"50 to 650 °C": "no growth of Ni, with solid C favoured"}, "°C": [100, 150, 200, 250, 300, 350, 400], "Ni in a cycle": [0, 0, 0, 0, 0, 0, 0], "Ni from the precursor alone, with no sink for its carbon": [0, 0, 0, 0, 0, 0, 0], "Ni from the precursor alone, if its residues can form solids, and its carbon graphite, with no barrier": [0, 0, 0, 0, 3.8, 17, 400], "C left in broken ligands by its first dose": [12, 14, 16, 17, 17, 17, 17], "at_400_°C_where_the_cycles_give_no_growth": {"left_on_each_nm2": {"CCHCCHC*": 1.4, "CCHCHC*": 1.4, "CCC*": 0.75, "CHCCHC*": 0.51}, "most_limiting_step": "Ni(CH2CHCH2)(Cp)* → Ni(CH2CHCH)(Cp)* + H*, in the dose and purge of Ni(CH2CHCH2)Cp. Its barrier on the bare face is 0.55 eV. Made ten times faster both ways, it raises the growth a few cycles later from 0.0047 to 0.0072, the most of 18 tried that pile up no residue. Over the last 20 of 200 more cycles the mean growth is 0.0091 with that haste, and 0.0047 without."}}, "r²SCAN+rVV10": {"outcomes": {"50 to 600 °C": "no growth of Ni, with solid C favoured", "625 to 650 °C": "unlimited growth, with solid C favoured"}, "°C": [100, 150, 200, 250, 300, 350, 400], "Ni in a cycle": [0, 0, 0, 0, 0, 0, 0.0058], "Ni from the precursor alone, with no sink for its carbon": [0, 0, 0.013, 0, 0, 0, 0], "Ni from the precursor alone, if its residues can form solids, and its carbon graphite, with no barrier": [0, 0, 0.021, 2.8, 9.4, 28, 540], "C left in broken ligands by its first dose": [11, 12, 13, 17, 18, 18, 18], "at_400_°C_where_the_cycles_give_no_growth": {"left_on_each_nm2": {"CCHCCHC*": 2.0, "CCHCHC*": 1.5, "CHCCHC*": 0.41, "C2*": 0.077}, "most_limiting_step": "C2H2* → C2H2(g), in the dose and purge of (CH3)3CNH2. Its barrier on the bare face is 2.99 eV. Made ten times faster both ways, it raises the growth a few cycles later from 0.0058 to 0.012, the most of 14 tried that pile up no residue. Over the last 20 of 200 more cycles the mean growth is 0.013 with that haste, and 0.0058 without."}}, "optB88-vdW": {"outcomes": {"50 to 650 °C": "no growth of Ni, with solid C favoured"}, "°C": [100, 150, 200, 250, 300, 350, 400], "Ni in a cycle": [0, 0, 0, 0, 0, 0, 0.0053], "Ni from the precursor alone, with no sink for its carbon": [0, 0.0061, 0, 0, 0, 0, 0], "Ni from the precursor alone, if its residues can form solids, and its carbon graphite, with no barrier": [0, 0.0061, 0, 0, 2.7, 14, 260], "C left in broken ligands by its first dose": [12, 13, 16, 16, 17, 17, 17], "at_400_°C_where_the_cycles_give_no_growth": {"left_on_each_nm2": {"CCC*": 3.5, "CCHCHC*": 0.54, "CCHCCHC*": 0.38, "CHCCHC*": 0.079}, "most_limiting_step": "CHC* + H* → C2H2*, in the dose and purge of (CH3)3CNH2. Its barrier on the bare face is 0.83 eV. Made ten times faster both ways, it raises the growth a few cycles later from 0.0053 to 0.0093, the most of 22 tried that pile up no residue. Over the last 20 of 200 more cycles the mean growth is 0.0095 with that haste, and 0.0048 without."}}, "RPBE": {"outcomes": {"50 to 550 °C": "no growth of Ni", "575 to 650 °C": "no growth of Ni, with solid C favoured"}, "°C": [100, 150, 200, 250, 300, 350, 400], "Ni in a cycle": [0, 0, 0, 0, 0, 0, 0], "Ni from the precursor alone, with no sink for its carbon": [0, 0, 0, 0, 0, 0, 0], "Ni from the precursor alone, if its residues can form solids, and its carbon graphite, with no barrier": [0, 0, 0, 0, 0, 0, 0], "C left in broken ligands by its first dose": [0, 0, 0, 0, 0, 0, 0], "at_400_°C_where_the_cycles_give_no_growth": {"left_on_each_nm2": {}, "most_limiting_step": "Ni(CH2CHCH2)(Cp)* → Ni(cyclo[CCHCHCHCH])(CH2CHCH2)* + H*, in the dose and purge of Ni(CH2CHCH2)Cp. Its barrier on the bare face is 0.42 eV. Made ten times faster both ways, it raises the growth a few cycles later from 1e-05 to 7e-05, the most of 47 tried that pile up no residue. Over the last 20 of 200 more cycles the mean growth is 6.7e-05 with that haste, and 1e-05 without."}}, "rev-vdW-DF2, if every adsorbate crowds every other": {"50 to 525 °C": "no growth of Ni, with solid C favoured", "550 to 650 °C": "unlimited growth, with solid C favoured"}}, "one_simulated_cycle": {"about": "Cycle 100 of rev-vdW-DF2's simulation at 400 °C, on each nm². Only the largest amounts are given.", "doses": [{"dose": "Ni(CH2CHCH2)Cp", "gases_given_off_less_taken_up": {"C2H2(g)": 0.0076}, "left_after_its_purge": {"CCHCCHC*": 1.4, "CCHCHC*": 1.4, "CCC*": 0.74, "CHCCHC*": 0.51}}, {"dose": "(CH3)3CNH2", "gases_given_off_less_taken_up": {"C2H2(g)": 0.012}, "left_after_its_purge": {"CCHCCHC*": 1.4, "CCHCHC*": 1.4, "CCC*": 0.75, "CHCCHC*": 0.51}}]}, "simulated_window_up_to_400_°C": {"rev-vdW-DF2": "none", "r²SCAN+rVV10": "none", "optB88-vdW": "none", "RPBE": "none", "agreement": "No functional has one.", "rev-vdW-DF2, if every adsorbate crowds every other": "none"}}